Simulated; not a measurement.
{"formula": "Sr2SnSbAs", "space_group": "P2_1/m", "property": "surface energy and band edges", "of": {"face": "(1 0 0)", "termination": "SnSb, with Sr at 0.79 Å beneath it as cut"}, "method": {"name": "r²SCAN+rVV10 on a slab, with HSE06 for the band edges that are marked so", "program": "dft", "known_error": "In our tests on ten faces, ionisation energies were on average 0.4 eV off in HSE06 and 0.8 in r²SCAN, and up to 1.1 and 1.7 too low (MgO), and seven faces' affinities 0.3 and 0.4 eV off on average, and up to 0.9 and 1.2; the surface energy is untested."}, "notes": ["The band edges are the crystal's own, and leave out the face's states in the gap.", "The cut breaks 4.0 Sr–Sb (3.51 Å) and 4.0 Sr–Sn (3.46 Å) bonds per nm², for the two new faces together.", "The slab is bare and stoichiometric. A learned potential (PET-OMat) chose its cut and starting positions, from which r²SCAN+rVV10 relaxed it, with its middle held. A reconstruction may have been missed.", "The values leave out spin–orbit coupling.", "The remaining notes are on the crystal's structure and ground state.", "Without spin–orbit coupling, a narrow gap in r²SCAN+rVV10 of a compound of Sb, Te, Hg or Tl can be too wide as well as too narrow."], "structure": {"cell": {"a": 7.05, "b": 4.49, "c": 11.239, "beta": 107.03}, "sites": [["Sr", "2e", 0.1617, 0.25, 0.379], ["Sr", "2e", 0.7778, 0.25, 0.019], ["Sn", "2e", 0.3398, 0.25, 0.7783], ["Sb", "2e", 0.6613, 0.25, 0.3838], ["As", "2e", 0.9781, 0.25, 0.8165]], "relaxed_in": "r²SCAN+rVV10", "starting_structure": "a calculated one from the Alexandria database", "slab": {"atoms": 30, "thickness_A": 20.2, "surface_cell": {"a": 4.49, "b": 11.24, "gamma": 90.0}}}, "values": {"surface_energy_J_per_m2": 0.4, "ionisation_energy_eV": 3.99, "electron_affinity_eV": 3.47, "ionisation_energy_hse06_eV": 4.06, "electron_affinity_hse06_eV": 3.33, "gap_at_face_eV": 0.41, "filled_surface_states_above_valence_top_eV": 0.11, "tensile_surface_stress_averaged_over_directions_N_per_m": 0.3, "outer_atoms_move_out_from_slab_middle_A": {"Sn": 0.1, "Sb": -0.17}}, "ground_state": {"method": "r²SCAN+rVV10", "program": "dft", "energy_above_hull_meV_per_atom": 70, "magnetic_order": "none"}, "run_times": {"this_property": ["The learned potential PET-OMat, first guess at the structure, which DFT may not use (10 atoms): 8 s on 4 vCPUs (Intel Xeon).", "The learned potential PET-OMat, screening and relaxations of candidate slabs, 3 runs (at most 128 atoms): from 23 s (1 face) to 3.4 min (14 faces) on 16 vCPUs (AMD EPYC), summing to 4.6 min.", "r²SCAN+rVV10 relaxation in a fixed cell, 8 runs (cell with vacuum): from 8 s (10 atoms, 20 k-points, 6 steps) to 27 s (30 atoms, 10 k-points, 5 steps) on 16 vCPUs, summing to 2.7 min.", "r²SCAN+rVV10 single point, 9 runs: from 8 s (10 atoms, 126 k-points) to 28 s (30 atoms, 21 k-points, cell with vacuum) on 16 vCPUs, summing to 2.2 min.", "r²SCAN+rVV10 single point, 6 runs: from 19 s (10 atoms, 12 k-points, cell with vacuum) to 51 s (20 atoms, 8 k-points, cell with vacuum) on 4 vCPUs (Intel Xeon), summing to 3.1 min.", "r²SCAN+rVV10 single point with band energies, 4 runs (cell with vacuum): from 24 s (20 atoms, 28 k-points, bands at 26 k-points) to 91 s (30 atoms, 21 k-points, bands at 21 k-points) on 16 vCPUs, summing to 3.6 min.", "r²SCAN+rVV10 single point with band energies, 2 runs (10 atoms, bands at 1 k-point): 13 s (50 k-points) and 17 s (60 k-points) on 4 vCPUs (Intel Xeon).", "HSE06 single point with band energies (10 atoms, 50 k-points, bands at 9 k-points): 26 s on 16 vCPUs (AMD EPYC).", "HSE06 single point, 4 runs (cell with vacuum): from 19 s (10 atoms, 12 k-points) to 1.8 min (20 atoms, 8 k-points) on 16 vCPUs, summing to 4.0 min.", "Together these used 4.9 vCPU-hours.", "These runs were for 4 cuts of its faces together."]}}